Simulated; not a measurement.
{"formula": "CePaO4", "space_group": "R-3m", "property": "band gap", "method": {"name": "HSE06, without phonons or spin–orbit coupling", "program": "dft", "known_error": "We have no test on such magnets, and in our tests on 44 magnetic insulators of 3d metals HSE06 missed the measured gap by 0.7 eV on average."}, "notes": ["Whether the gap is direct is judged in the zone of the magnetic cell, which is twice as large as the crystal's primitive cell and folds its bands.", "Spin–orbit coupling, which is left out, may narrow this gap, as it does those of UO₃'s forms by 0.4 to 1.0 eV (Wei et al., 2025).", "Without it, HSE06's gaps for four of those are 0.3 to 1.3 eV wider than the measured ones.", "HSE06 with spin–orbit coupling isn't set up here for magnets.", "The remaining notes are on the crystal's structure and ground state.", "Few compounds of Pa have been made, so a missing competing phase is likelier than usual.", "r²SCAN leaves the 4f electron of trivalent Ce at the Fermi level, which can make an insulator a metal. A partly filled 4f shell has several states in r²SCAN, and a calculation can end in one that is up to 0.1 eV per atom above the lowest.", "The ground state's two gaps alone don't show whether spin–orbit coupling has inverted the bands.", "r²SCAN can choose the wrong magnetic order, or give one to a crystal that really has none."], "caution": "The crystal's structure or ground state is in some doubt; see the notes after the results.", "structure": {"cell": {"a": 3.902, "c": 18.916}, "sites": [["Ce", "3a", 0, 0, 0], ["Pa", "3b", 0, 0, 0.5], ["O", "6c", 0, 0, 0.1329], ["O", "6c", 0, 0, 0.3842]], "relaxed_in": "r²SCAN", "starting_structure": "a calculated one from the Alexandria database"}, "values": {"band_gap_eV": 2.19, "gap_type": "indirect, but nearly direct", "least_direct_gap_eV": 2.2, "band_gap_with_spin_orbit_eV": null}, "ground_state": {"method": "r²SCAN", "program": "dft", "energy_above_hull_meV_per_atom": 0, "band_gap_eV": 0.17, "band_gap_with_spin_orbit_eV": 0.11, "magnetic_order": "antiferromagnetic", "kind_of_order_is_decided_in_this_method": false}, "notes_on_the_results": {"notes": ["The remaining notes are on the crystal's structure and ground state.", "The magnetic order is undecided, since the lowest states are too close to rank with confidence."]}, "run_times": {"this_property": ["HSE06 single point with band energies (12 atoms, 49 k-points, bands at 4 k-points, spin-polarised): 2.2 min on 16 vCPUs (AMD EPYC)."]}}